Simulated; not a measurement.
{"material": "amorphous SiO₂/largely crystalline HfO₂ with an oxide layer of Sm", "family": "dipole layers between amorphous silica and largely crystalline hafnia", "design": {"dopant": "Sm", "codopant": null, "share": 50}, "added_cations_1e14_per_cm2": {"Sm": 7.26}, "method": "Learned potentials made this structure. NEP89 quenched the two films, and PET-MAD relaxed them, and then, with every mass set to 25 u, melted the middle of the stack at 5000 K, held it at 3200 K for 4.5 ps, cooled it to 1400 K in 9 ps and then to 100 K, and relaxed it. r²SCAN in our DFT code at 500 eV (PAW, Γ point, dipole correction) then relaxed it for up to 12 steps, towards 0.12 eV/Å. Atoms tagged 0 stayed where the potentials put them, and those tagged 2 moved as one body. The undoped stacks' and crystalline oxides' values were calculated beforehand in our DFT code, with the same PAW files. A threshold shift is the vacuum step of a blank, which is the same stack with a layer of HfO₂, less this stack's. The learned potential is poor for open 4f shells, so it melted Y in place of Sm, and only the DFT relaxation tells the two apart. There Sm is trivalent, with its 4f electrons held in the core, so their levels are left out of the gap.", "check_against_measurements": "This method missed its check: for six elements, differences between mean shifts were 0.32 V off, where 0.25 was allowed and predicting no change gives 0.44. That supports a large change's direction, and not its size. The other quantities are unchecked. No measured shift was compared for Sm.", "limits": "There is no silicon channel, gate metal or fixed charge, and the layer was put at the interface by hand. The potentials have no explicit long-range electrostatics. PET-MAD's energies favour large dipoles more than r²SCAN's do, so it probably exaggerates differences between layers. The slab's free faces can set its gap. The melt's height is fixed by an assumed volume for each oxide, which the added thickness mostly repeats.", "note": "This is one small glass. Its step scatters from glass to glass by 0.6 to 1.2 V, depending on the layer, so only the mean of many is a prediction. A state's shares are as our DFT code divides it among the atoms, and another division would give other shares.", "caution": "Some of these results are doubtful; see the notes after them.", "zero_of_the_shifts": "The blank only adds HfO₂ to HfO₂, which should shift nothing, yet its vacuum step lies 0.26 ± 0.05 V from that of the stack with no layer, for an unknown cause. So the zero of these shifts is unsure by about that much, and those from the blank were mostly more negative than the measured ones.", "threshold_shift_of_all_cells_V": {"mean": -0.612, "standard_error": 0.08, "cells": 127, "mean_from_the_stack_with_no_layer": -0.344}, "r2SCAN": {"vacuum_step_hafnia_less_silica_eV": -1.076, "slab_gap_eV": 3.956, "highest_filled_state_shares": {"O": 0.95, "Si": 0.0, "Hf": 0.05, "Sm": 0.01}, "lowest_empty_state_shares": {"O": 0.41, "Si": 0.0, "Hf": 0.58, "Sm": 0.01}, "threshold_shift_V": -0.214, "largest_force_left_eV_per_angstrom": 0.144, "dopants": {"Sm": {"effective_coordination_number": 5.08, "oxygen_bond_angstrom": 2.315, "share_of_its_oxygens_on_Si": 0.46, "share_of_its_oxygens_on_Hf": 0.71}}, "Si_O_Si_bridges": 41, "oxygens_on_one_Si": 14, "O_O_bonds": 0}, "structure_from_the_learned_potentials": {"cell_angstrom": [10.5, 10.5, 30.0], "elements": "O Si O Si O O O Si Si Si Si O O O O O O O Si O O O O O O O O Si Si O O O Si Si Si Si O O O O O Si O Si Si O O Si O O O Si Si Si O O Si O O O O O O O O O O Si Si O O Si O O O Hf Hf O O O O Hf Hf O O Hf O O O Hf Hf O Hf O O O O O O Hf Hf Hf O Hf Hf O O O O O O O O O Hf Hf Hf O O O O Hf Hf O O O Hf O O Hf O Hf Hf O Hf O O O O Hf O O O O O O Sm O Sm O O Sm Sm O Sm Sm O Sm O O Sm O O O", "tags": "00011100100010000111001100100010110000110000111000011111110011111011111012211122112222122111112111222211121111111112222122222211112121212212222211111111111111111111", "positions_angstrom": [[5.39, 8.342, 6.114], [2.246, 3.444, 6.198], [2.34, 6.485, 8.182], [1.961, 8.943, 11.964], [8.998, 5.421, 10.93], [6.021, 9.497, 12.545], [1.194, 2.421, 5.48], [0.856, 8.887, 6.696], [7.747, 4.507, 10.368], [4.861, 2.137, 6.812], [2.404, 6.354, 6.553], [0.125, 1.775, 7.805], [8.856, 0.012, 10.983], [1.341, 10.381, 6.259], [5.27, 7.155, 8.43], [6.27, 3.005, 6.824], [5.158, 4.375, 8.673], [3.591, 4.82, 10.941], [1.35, 1.591, 11.699], [1.227, 5.925, 15.405], [3.773, 2.955, 5.905], [7.704, 4.504, 8.708], [3.859, 6.664, 15.18], [7.75, 5.542, 15.692], [3.962, 6.274, 6.184], [1.108, 8.76, 8.294], [2.171, 8.172, 10.53], [6.443, 4.4, 7.677], [5.823, 9.786, 6.728], [7.312, 9.922, 6.139], [6.72, 0.899, 9.755], [1.628, 7.661, 5.958], [2.738, 5.546, 14.984], [5.156, 1.41, 9.774], [0.986, 2.712, 8.785], [5.941, 8.342, 9.285], [6.418, 5.698, 6.685], [5.719, 9.681, 8.356], [1.591, 0.01, 11.841], [0.965, 8.143, 12.929], [4.353, 1.982, 8.364], [0.433, 1.247, 6.302], [5.031, 0.62, 6.254], [8.786, 10.09, 6.691], [8.672, 0.582, 17.956], [4.982, 8.262, 10.567], [3.487, 9.029, 12.582], [1.553, 7.498, 9.196], [9.752, 8.802, 6.428], [9.444, 0.815, 5.84], [1.853, 4.984, 5.863], [2.515, 4.305, 12.054], [0.019, 5.186, 10.409], [7.075, 9.143, 13.707], [0.086, 1.915, 12.686], [2.474, 2.696, 12.194], [4.707, 9.445, 11.607], [5.12, 2.745, 10.697], [0.121, 3.906, 9.432], [8.699, 10.322, 8.307], [7.439, 8.64, 9.785], [6.295, 5.122, 10.863], [2.908, 4.898, 13.513], [0.33, 6.585, 9.702], [1.383, 1.836, 10.081], [2.088, 3.343, 7.797], [1.038, 4.953, 11.691], [7.947, 10.246, 9.726], [4.997, 4.307, 10.29], [7.978, 3.083, 10.981], [4.402, 0.29, 10.726], [5.295, 6.881, 6.828], [10.273, 3.663, 16.373], [7.87, 0.56, 24.516], [7.541, 9.31, 22.702], [3.02, 5.701, 20.57], [5.207, 0.542, 18.534], [7.023, 7.939, 20.705], [10.31, 0.565, 24.465], [5.013, 9.316, 22.506], [6.277, 8.967, 15.178], [1.212, 4.599, 17.334], [1.179, 4.06, 22.991], [2.619, 4.059, 24.518], [5.06, 7.565, 24.464], [9.015, 5.81, 24.091], [9.14, 4.078, 20.09], [7.869, 4.06, 24.52], [2.292, 2.31, 22.703], [7.976, 2.438, 20.529], [7.656, 7.497, 16.007], [5.125, 2.697, 14.992], [5.536, 3.974, 19.248], [2.171, 7.551, 20.96], [2.62, 0.559, 24.517], [7.844, 0.466, 20.985], [4.58, 0.382, 16.554], [1.788, 5.771, 18.987], [7.542, 2.312, 22.704], [3.764, 5.81, 24.092], [3.765, 9.309, 24.091], [6.429, 4.062, 22.992], [6.229, 2.0, 19.539], [6.272, 7.221, 18.929], [8.647, 9.118, 20.78], [2.292, 9.31, 22.703], [1.493, 2.983, 18.444], [9.882, 7.554, 20.201], [7.045, 5.386, 18.853], [4.633, 6.006, 19.437], [6.622, 3.93, 20.945], [3.967, 2.297, 18.26], [10.054, 5.703, 18.084], [1.754, 9.024, 18.434], [2.537, 2.275, 19.945], [1.178, 0.56, 22.992], [9.015, 2.311, 24.093], [10.31, 4.066, 24.461], [10.264, 2.317, 22.507], [5.78, 6.916, 16.853], [7.87, 7.56, 24.517], [1.179, 7.56, 22.989], [9.015, 9.31, 24.092], [2.619, 7.559, 24.515], [10.263, 9.319, 22.505], [10.263, 5.819, 22.506], [2.383, 9.458, 20.19], [8.761, 2.063, 18.623], [9.288, 9.936, 18.966], [10.373, 5.535, 20.182], [2.292, 5.809, 22.703], [3.616, 2.187, 16.19], [6.429, 7.56, 22.991], [3.8, 3.762, 20.417], [6.428, 0.56, 22.991], [6.228, 3.589, 17.278], [7.542, 5.809, 22.705], [10.31, 7.565, 24.462], [5.014, 8.948, 18.493], [3.764, 2.309, 24.093], [5.014, 2.316, 22.509], [5.059, 4.064, 24.464], [5.06, 0.562, 24.463], [5.013, 5.819, 22.507], [8.26, 2.492, 14.516], [1.359, 4.261, 20.932], [10.359, 1.923, 15.099], [7.963, 7.88, 17.939], [8.453, 4.21, 17.562], [3.091, 4.372, 16.17], [9.346, 0.578, 16.499], [4.421, 8.538, 16.366], [8.45, 1.611, 12.334], [7.864, 0.022, 13.893], [10.16, 6.97, 14.007], [6.874, 1.243, 15.48], [9.671, 7.834, 15.878], [5.667, 4.838, 15.656], [7.979, 7.795, 13.768], [7.081, 0.32, 17.616], [10.293, 8.078, 17.991], [3.736, 0.44, 19.971], [1.343, 0.581, 20.79], [1.99, 1.613, 15.419]]}, "structure_after_r2SCAN": {"cell_angstrom": [10.5, 10.5, 30.0], "elements": "O Si O Si O O O Si Si Si Si O O O O O O O Si O O O O O O O O Si Si O O O Si Si Si Si O O O O O Si O Si Si O O Si O O O Si Si Si O O Si O O O O O O O O O O Si Si O O Si O O O Hf Hf O O O O Hf Hf O O Hf O O O Hf Hf O Hf O O O O O O Hf Hf Hf O Hf Hf O O O O O O O O O Hf Hf Hf O O O O Hf Hf O O O Hf O O Hf O Hf Hf O Hf O O O O Hf O O O O O O Sm O Sm O O Sm Sm O Sm Sm O Sm O O Sm O O O", "tags": "00011100100010000111001100100010110000110000111000011111110011111011111012211122112222122111112111222211121111111112222122222211112121212212222211111111111111111111", "positions_angstrom": [[5.39, 8.342, 6.114], [2.246, 3.444, 6.198], [2.34, 6.485, 8.182], [2.051, 8.927, 11.936], [8.991, 5.432, 10.925], [6.11, 9.648, 12.499], [1.194, 2.421, 5.48], [0.856, 8.887, 6.696], [7.715, 4.552, 10.36], [4.861, 2.137, 6.812], [2.404, 6.354, 6.553], [0.125, 1.775, 7.805], [8.876, 0.07, 10.954], [1.341, 10.381, 6.259], [5.27, 7.155, 8.43], [6.27, 3.005, 6.824], [5.158, 4.375, 8.673], [3.55, 4.855, 10.844], [1.486, 1.584, 11.644], [1.598, 6.064, 15.486], [3.773, 2.955, 5.905], [7.704, 4.504, 8.708], [4.233, 6.632, 15.014], [8.063, 5.607, 15.336], [3.962, 6.274, 6.184], [1.108, 8.76, 8.294], [2.236, 8.157, 10.497], [6.443, 4.4, 7.677], [5.823, 9.786, 6.728], [7.312, 9.922, 6.139], [6.722, 0.931, 9.723], [1.628, 7.661, 5.958], [3.021, 5.613, 14.887], [5.161, 1.436, 9.772], [0.986, 2.712, 8.785], [5.941, 8.342, 9.285], [6.418, 5.698, 6.685], [5.719, 9.681, 8.356], [1.696, 0.005, 11.799], [1.048, 8.122, 12.868], [4.353, 1.982, 8.364], [0.433, 1.247, 6.302], [5.031, 0.62, 6.254], [8.786, 10.09, 6.691], [9.218, 0.325, 17.768], [5.021, 8.277, 10.59], [3.561, 9.033, 12.574], [1.553, 7.498, 9.196], [9.752, 8.802, 6.428], [9.444, 0.815, 5.84], [1.853, 4.984, 5.863], [2.523, 4.34, 11.995], [0.008, 5.191, 10.39], [7.21, 9.182, 13.598], [0.233, 1.92, 12.622], [2.561, 2.732, 12.146], [4.771, 9.487, 11.61], [5.103, 2.774, 10.695], [0.121, 3.906, 9.432], [8.699, 10.322, 8.307], [7.438, 8.664, 9.789], [6.263, 5.17, 10.858], [2.934, 5.004, 13.397], [0.324, 6.596, 9.706], [1.469, 1.842, 10.041], [2.088, 3.343, 7.797], [1.005, 4.945, 11.692], [7.942, 10.272, 9.72], [4.98, 4.331, 10.275], [7.892, 3.136, 10.988], [4.413, 0.311, 10.714], [5.295, 6.881, 6.828], [10.883, 3.509, 16.038], [8.597, 0.42, 24.25], [8.269, 9.17, 22.437], [3.582, 5.568, 20.306], [5.794, 0.487, 18.57], [7.664, 7.758, 20.527], [11.038, 0.425, 24.199], [5.74, 9.176, 22.24], [6.473, 9.021, 15.086], [1.662, 4.504, 17.131], [1.906, 3.92, 22.726], [3.346, 3.919, 24.252], [5.787, 7.424, 24.199], [9.743, 5.67, 23.826], [9.827, 3.851, 19.889], [8.597, 3.92, 24.254], [3.02, 2.17, 22.438], [8.628, 2.294, 20.246], [7.885, 7.553, 15.836], [5.264, 2.537, 14.923], [6.096, 3.88, 19.071], [2.825, 7.464, 20.677], [3.347, 0.419, 24.252], [8.305, 0.299, 20.681], [4.943, 0.326, 16.689], [2.27, 5.666, 18.769], [8.269, 2.171, 22.438], [4.491, 5.669, 23.827], [4.492, 9.168, 23.825], [7.156, 3.921, 22.727], [6.952, 1.996, 19.18], [6.836, 7.057, 18.788], [9.293, 8.956, 20.571], [3.019, 9.17, 22.437], [2.27, 2.816, 18.053], [10.437, 7.388, 19.93], [7.615, 5.272, 18.616], [5.163, 5.875, 19.179], [7.307, 3.797, 20.7], [4.629, 2.253, 18.279], [10.497, 5.524, 17.849], [2.59, 8.855, 18.047], [3.131, 2.201, 19.826], [1.906, 0.42, 22.726], [9.743, 2.17, 23.827], [11.038, 3.925, 24.196], [10.992, 2.177, 22.242], [6.126, 6.954, 16.793], [8.598, 7.42, 24.251], [1.907, 7.42, 22.724], [9.742, 9.17, 23.826], [3.347, 7.418, 24.25], [10.991, 9.179, 22.24], [10.99, 5.679, 22.24], [3.285, 9.288, 19.85], [9.368, 1.86, 18.271], [9.906, 9.783, 18.835], [10.923, 5.396, 19.942], [3.019, 5.668, 22.437], [3.861, 2.119, 16.29], [7.156, 7.42, 22.726], [4.432, 3.69, 20.331], [7.156, 0.419, 22.725], [6.553, 3.604, 17.017], [8.27, 5.669, 22.44], [11.038, 7.425, 24.196], [5.275, 8.877, 18.745], [4.492, 2.169, 23.828], [5.742, 2.176, 22.243], [5.787, 3.924, 24.198], [5.788, 0.422, 24.198], [5.74, 5.679, 22.242], [8.555, 2.522, 14.872], [1.983, 4.076, 20.647], [10.8, 1.554, 15.018], [8.416, 7.819, 17.743], [8.862, 4.035, 17.002], [3.436, 4.336, 15.929], [9.98, 0.012, 16.391], [4.481, 8.504, 16.533], [8.55, 1.69, 12.372], [8.076, 0.021, 13.832], [10.208, 6.717, 13.756], [6.98, 1.127, 15.502], [9.897, 7.74, 15.586], [5.923, 4.775, 15.327], [8.088, 7.829, 13.545], [7.602, 0.062, 17.518], [10.834, 7.96, 17.621], [4.453, 0.509, 20.059], [2.065, 0.385, 20.468], [2.445, 1.241, 15.4]]}, "notes_on_the_results": {"known_limit": "Where our DFT code holds a lanthanide's 4f shell in the core, it uses pslibrary's PAW files with an added f projector. That projector was set by agreement with VASP, so a repeat in VASP isn't wholly independent. "}, "run_times": ["melt and quench of 2 cells with the learned potential PET-MAD, 64 runs (164 atoms): 2,172 to 5,386 s each on 4 vCPUs (AMD EPYC, Intel Xeon).", "r²SCAN relaxation in our DFT code, 128 runs (164 atoms): 154 to 1,190 s each on 16 vCPUs (AMD EPYC, Intel Xeon).", "HSE06 single point in our DFT code, 4 runs (164 atoms): 457 to 624 s each on 16 vCPUs (AMD EPYC)."]}